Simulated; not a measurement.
{"formula": "La2AgCuO2Te2", "space_group": "P-4m2", "property": "lattice thermal conductivity", "of": {"temperature_K": 600}, "method": {"name": "the phonons' Boltzmann equation with three-phonon, four-phonon and isotope scattering, and wave-like tunnelling between branches, on forces from r²SCAN", "program": "The DFT code, phono3py 4.13 and FourPhonon 1.3, with our own scripts for the force constants", "known_error": "In our tests near 300 K, some in PBEsol, crystals that were too anharmonic for this method or had imaginary modes came out at 0.3 to 4 times the measured value."}, "notes": ["Ag and Cu are ordered here on sites with like surroundings, over which a real sample may mix them at random. The conductivity is the ordered model's. Scattering by disorder is left out, so the disordered alloy's may be several times lower, above all where it mixes unlike masses.", "Wavevectors q are in the reciprocal axes of the conventional cell.", "The values leave out spin–orbit coupling.", "The remaining notes are on the crystal's structure and ground state.", "r²SCAN puts Cu's and Ag's filled d levels too high, so such a compound's gap is typically 0.6 to 1.1 eV too narrow, and can close.", "With spin–orbit coupling a gap in r²SCAN is usually too narrow, so it needn't be nearer the real one than the gap without."], "caution": "Some of these results are doubtful; see the notes after them.", "structure": {"cell": {"a": 4.21, "c": 9.703}, "sites": [["Ag", "1a", 0, 0, 0], ["La", "2g", 0, 0.5, 0.3793], ["Cu", "1b", 0.5, 0.5, 0], ["O", "1c", 0.5, 0.5, 0.5], ["O", "1d", 0, 0, 0.5], ["Te", "2g", 0, 0.5, 0.8127]], "relaxed_in": "r²SCAN", "starting_structure": "a calculated one from the Open Quantum Materials Database"}, "values": {"conductivity_W_per_m_K": null}, "ground_state": {"method": "r²SCAN", "program": "dft", "energy_above_hull_meV_per_atom": 29, "magnetic_order": "none"}, "notes_on_the_results": {"notes": ["The conductivity isn't settled, since at 600 K the calculated widths of its phonons are on average 48.1% of their frequencies, counting none as over 100%, and we trust this perturbation theory only up to 8%. Without four-phonon scattering, whose calculated rates are unsure once they are so high, the mean width would be 32.0%. The fitted force constants give no imaginary phonon.", "The solution itself came to 0.53 W/(m K), as a mean over directions. That and the figures below may be far off, and count as no values. In our tests, crystals that were too anharmonic mostly came out at 0.4 to 0.9 times their measured conductivities, but CuI at 4 times. The force constants were fitted to the forces in 140 randomly displaced supercells, with Born charges found by perturbation theory with r²SCAN.", "By direction, the solution came to 0.68 W/(m K) in the plane of a and b, and 0.24 along c.", "The heat capacity is 1.89 MJ/(m³ K). In displacements as large as classical thermal motion's, the cubic forces are 25% of the harmonic ones. The strongest bonds set that figure, which says little of a loosely held atom. Over all the modes, most of which carry little heat, the phonons' widths are on average 48.1% of their frequencies, and would be 32.0% without four-phonon scattering. Four-phonon collisions make 16% of the scattering of those that carry the heat.", "Half of the heat is carried by phonons below 317 cm⁻¹, and nine tenths below 435, in a spectrum that reaches 502 and whose widest gap runs from 198 to 259. Half is carried by free paths of over 0.85 nm, in modes that hold 6.0% of the heat capacity. Half is carried by phonons that are faster than 2.8 km/s, and half by those that live longer than 0.28 ps. These medians follow whichever modes still carry the heat, so more scattering can raise them. Those figures are of the mean over directions. In the worst one, half of the heat is carried by modes that hold 0.09% of the heat capacity, and the carriers' velocities have a median component that way of 3.4 km/s, and their lifetimes a median of 0.30 ps. In the best, those are 5.0%, 2.1 km/s and 0.27 ps.", "By frequency, in steps of 50 cm⁻¹ from zero, the shares of the heat are 6, 5, 4, 8, 0, 16, 36, 9, 10 and 6%. By branch, counted from the lowest at each wavevector, the first 6 carry 1, 2, 2, 0, 0 and 0%, and the other 18 together 94%.", "These are the 8 modes with the largest shares of the heat on this mesh of 1,575 wavevectors, each with its number of equivalent wavevectors, its frequency, speed and lifetime, and their joint share: branch 21 at q = (1/15, 0, 1/7), ×8, 318 cm⁻¹, 12 km/s, 0.30 ps, 1.7%; branch 21 at q = (2/15, 1/15, 3/7), ×16, 342 cm⁻¹, 7.3 km/s, 0.32 ps, 1.4%; branch 21 at q = (1/15, 1/15, 1/7), ×8, 338 cm⁻¹, 9.7 km/s, 0.35 ps, 1.3%; branch 24 at q = (1/15, 0, 1/7), ×8, 460 cm⁻¹, 11 km/s, 0.23 ps, 1.1%; branch 21 at q = (2/15, 1/15, 2/7), ×16, 348 cm⁻¹, 6.5 km/s, 0.30 ps, 1.0%; branch 21 at q = (1/15, 1/15, 2/7), ×8, 317 cm⁻¹, 8.8 km/s, 0.29 ps, 0.9%; branch 3 at q = (1/15, 0, 0), ×4, 22 cm⁻¹, 4.0 km/s, 1.4 ps, 0.8%; branch 21 at q = (1/15, 1/15, 3/7), ×8, 310 cm⁻¹, 8.3 km/s, 0.27 ps, 0.8%. The modes nearest Γ also stand for the longer waves that the mesh misses, so their shares, and those of the lowest frequencies, depend on the mesh. The four-phonon rates are sampled at random, so the lifetime and share of a mode that is scattered mostly that way can be far off.", "It would be 20% higher without four-phonon scattering, the same with one isotope of each element, and 3% lower by relaxation times, which treat every collision as resisting the flow. Tunnelling between modes gives 39% of it, or 0.21 W/(m K), which is left out of the shares of the heat above. In grains of 100 nm, whose walls scatter every phonon, it is 0.53 W/(m K), or 100% as much. That includes 0.21 W/(m K) of tunnelling, which was calculated again with the walls' scattering added to the modes' widths. Of the heat in those grains, tunnelling aside, half is carried below 317 cm⁻¹ and nine tenths below 435, and the lowest three branches carry 6%. With tunnelling, the conductivity within such a grain is 0.67 W/(m K) along a, 0.67 along b and 0.24 along c. Tunnelling isn't calculated again for the mean values without four-phonon scattering and with one isotope of each element, but is held at 0.21 W/(m K).", "By the fitted force constants, the lowest optical mode at Γ is 38 cm⁻¹, moving the atoms mostly perpendicular to c, with 49% of its kinetic energy on Ag, 38% on Te and 12% on La; and the lowest mode of the waves that double the cell, at Z, is 6 cm⁻¹, moving the atoms mostly perpendicular to c, with 37% of its kinetic energy on La, 30% on Ag and 29% on Te. Under 40 cm⁻¹ the fit can be off by tens of cm⁻¹, and can hide a weak instability. A mode can be low because its atoms are heavy, so these shares needn't show which atom is held most loosely.", "At 600 K its phonons are strongly damped. Heat then also shifts their frequencies, which is left out, and can change the value by a third or more.", "In its harmonic spectrum, by frozen waves, a mode at Γ or on the zone's boundary is too soft, beside the calculation's noise, to be sure of its frequency or that it's real."]}, "run_times": {"this_property": ["Drawing of randomly displaced supercells: 1 s on 4 vCPUs (AMD EPYC).", "r²SCAN single point, 68 runs: from 8 s (40 atoms, 8 k-points) to 33 s (40 atoms, 3×3×3 k-mesh) on 16 vCPUs (AMD EPYC), summing to 17 min.", "r²SCAN single point, 76 runs: from 21 s (24 atoms, 12 k-points) to 48 s (32 atoms, 12 k-points) on 4 vCPUs (AMD EPYC), summing to 39 min.", "r²SCAN DFPT permittivity and Born charges with their ground state (8 atoms, 100 k-points, further k-points of its own for the field's response): 76 s on 4 vCPUs (AMD EPYC).", "phono3py and FourPhonon, phonon Boltzmann transport with three-phonon scattering and randomly sampled four-phonon processes, after a fit of force constants to given forces (8 atoms, 1,575 three-phonon q-points): 3.5 min on 16 vCPUs (AMD EPYC).", "Together these used 8.0 vCPU-hours."]}}